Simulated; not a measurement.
{"formula": "Rb2LiLuBr6", "space_group": "Fm-3m", "property": "orbital make-up of the electronic states", "method": {"name": "r²SCAN+rVV10, with Löwdin's projections of the states", "program": "our DFT code", "known_error": "In our tests on 61 crystals, our DFT code and VASP agreed within 0.05 eV on a centre and 1 point on a share nine times in ten, but another choice of orbitals often changes a share by 10 to 60% of itself, and typically moves a centre by 0.1 eV, or by 0.3 for an early metal's d and 0.7 for a metal's p."}, "notes": ["Our DFT code projects the states on free atoms' orbitals, made orthogonal by Löwdin's method, and our own script averages over energy, so counts and shares are approximate.", "A shell's centre is the mean energy of the middle 80% of its filled states, over all its element's atoms, and its marks are the means around their 10% and 90% points. Its count includes its share of the bonds, so a formally empty shell has one too.", "Energies are from the valence-band top, and states are counted down to −12 eV, or −17 for Rb 4p, Lu 5d and Br 4p. A shell may have gaps between its marks, so its centre is a mean and needn't be a level. Weight in a distant band can pull a mark far out, and the centre too.", "The shares of the highest filled and the lowest empty state are means over any states that are degenerate with them. Those within 0.3 eV can differ, since a flatter band nearby can outweigh that state.", "The rest of the states lies in shells that aren't named, such as most elements' outer s, or in no orbital, as between the atoms. Most metals' empty p shells aren't projected on, so their neighbours' counts and shares take in part of that weight.", "The d shell of Lu is wide enough to take in part of the neighbours' states, so its weight in the filled states can be too high.", "r²SCAN puts Lu's filled 4f levels too high, so their centre is too shallow.", "These states are calculated without spin–orbit coupling, which would split Br 4p, Lu 4f and Rb 4p.", "The remaining notes are on the crystal's structure and ground state.", "The gap of a halide in r²SCAN+rVV10 is typically 25 to 35% too narrow, by our tests."], "structure": {"cell": {"a": 10.766}, "sites": [["Rb", "8c", 0.25, 0.25, 0.25], ["Li", "4a", 0, 0, 0], ["Lu", "4b", 0.5, 0.5, 0.5], ["Br", "24e", 0.2483, 0, 0]], "relaxed_in": "r²SCAN+rVV10", "starting_structure": "a calculated one from the Alexandria database"}, "values": {"filled_shells": {"Rb 4p": {"electrons_per_atom": 6.0, "centre_eV": -9.41, "lower_mark_eV": -9.4, "upper_mark_eV": -9.4}, "Lu 5d": {"electrons_per_atom": 1.9, "centre_eV": null, "lower_mark_eV": null, "upper_mark_eV": -1.3}, "Lu 4f": {"electrons_per_atom": 14.0, "centre_eV": -3.42, "lower_mark_eV": -3.5, "upper_mark_eV": -3.4}, "Br 4p": {"electrons_per_atom": 5.6, "centre_eV": -1.37, "lower_mark_eV": -2.7, "upper_mark_eV": -0.4}}, "shares_within_0.3_eV_of_the_valence_band_top_percent": {"Br 4p": 99, "the rest": 1}, "shares_within_0.3_eV_of_the_conduction_band_bottom_percent": {"Lu 5d": 74, "Br 4p": 10, "the rest": 16}, "shares_of_the_highest_filled_state_percent": {"Br 4p": 100}, "shares_of_the_lowest_empty_state_percent": {"Lu 5d": 74, "Br 4p": 11, "the rest": 16}}, "ground_state": {"method": "r²SCAN+rVV10", "program": "our DFT code", "energy_above_hull_meV_per_atom": 0, "magnetic_order": "none"}, "notes_on_the_results": {"notes": ["Part of Lu 5d lies far down, among the s bands, which pull its lower mark down to −13.5 eV, and can pull its centre too, which comes out at −3.52 eV, so neither is given as a value.", "The highest energy at which Rb 4p holds most of the states is −9.34 eV, and the next band begins 5.50 eV above that."]}, "run_times": {"this_property": ["Our DFT code, r²SCAN+rVV10 single point with density of states (10 atoms, 4×4×4 k-mesh, 9×9×9 k-mesh for the density of states): 10 s on 16 vCPUs (Intel Xeon)."]}}